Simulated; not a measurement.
{"formula": "CeSn2I8", "space_group": "C2/m", "property": "Bader charges", "method": {"name": "r²SCAN+rVV10, with Bader's analysis of the density", "program": "our DFT code", "known_error": "In our tests on over 100 crystals, our DFT code's and VASP's mean charges of an element differed by 0.01 e in the median, and by about 0.3 e at most, in perchlorates, where our DFT code's match a calculation with all the electrons."}, "notes": ["A Bader charge is not an oxidation state: in a salt it's usually smaller, and in an alloy it also counts how the atoms share the space.", "Our own script averages the atoms' charges, and gives any maximum of the density on a bond between two like atoms of a non-metal or metalloid to those atoms.", "The values leave out spin–orbit coupling.", "The remaining notes are on the crystal's structure and ground state.", "r²SCAN leaves the 4f electron of trivalent Ce at the Fermi level, which can make an insulator a metal. A partly filled 4f shell has several states in r²SCAN, and a calculation can end in one that is up to 0.1 eV per atom above the lowest."], "caution": "The crystal's structure or ground state is in some doubt; see the notes after the results.", "structure": {"cell": {"a": 14.45, "b": 7.926, "c": 8.319, "beta": 90.01}, "sites": [["Ce", "2a", 0, 0, 0], ["Sn", "4i", 0.1317, 0, 0.4985], ["I", "4i", 0.1963, 0, 0.8779], ["I", "4i", 0.3116, 0, 0.3741], ["I", "8j", 0.0548, 0.2577, 0.2511]], "relaxed_in": "r²SCAN+rVV10", "starting_structure": "a calculated one from the Alexandria database"}, "values": {"mean_charges_e": {"Ce": 1.84, "Sn": 0.96, "I": -0.47}, "mean_basin_volumes_Å3": {"Ce": 20.5, "Sn": 27.0, "I": 49.1}}, "ground_state": {"method": "r²SCAN+rVV10", "program": "our DFT code", "energy_above_hull_meV_per_atom": 102, "magnetic_order": "none"}, "notes_on_the_results": {"notes": ["The remaining notes are on the crystal's structure and ground state.", "At its size, the gap in r²SCAN+rVV10 is typically 20 to 40% too narrow, by our tests, and can be under half the real one.", "Its Ce comes out tetravalent, with no moment, which is doubtful in a compound without N, O, F or Cl: in our tests Ce was trivalent in all 30 such compounds that had a gap and a measured structure, though most of their formulas ask for that. So the real crystal, if it exists, may have moments on Ce, and then a narrower gap or none, whatever the method's usual error."]}, "run_times": {"this_property": ["Our DFT code, r²SCAN+rVV10 single point with Bader charges (11 atoms, 90 k-points): 53 s on 16 vCPUs (Intel Xeon)."]}}